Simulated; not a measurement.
{"formula": "Sb3PoBr7", "space_group": "Cm", "property": "electric field gradients and quadrupole couplings", "method": {"name": "r²SCAN+rVV10", "program": "dft", "known_error": "In our tests on 74 crystals, 83 quadrupole couplings of various elements lay typically 10% from the measured ones, and within 25% four times in five, though small ones can be far off."}, "notes": ["The gradients are for atoms at rest. Vzz is the tensor's principal value of largest size. A coupling is the size of eQVzz/h, for the isotope's tabulated quadrupole moment Q (Stone, IAEA, INDC(NDS)-0833, 2021). A site's number counts its element's sites in the structure's order.", "Spin–orbit coupling is left out, which can move the gradients at and beside Sb and Po. In our tests it moved some heavy elements' by next to nothing, and Bi's in Bi₂Se₃ by over half.", "We haven't compared a gradient at Po with measurement, so the known error doesn't cover it.", "The remaining notes are on the crystal's structure and ground state.", "Nearly all the compounds of Po from which the hull is built are copies of like elements' compounds, so a missing competing phase is likelier than usual.", "Without spin–orbit coupling, the gap in r²SCAN+rVV10 of a compound of Pb, Bi or Po can be far wider than the real one, as it is in PbTe and Bi₂Te₃.", "With spin–orbit coupling a gap in r²SCAN+rVV10 is usually too narrow, so it needn't be nearer the real one than the gap without."], "caution": "Some of these results are doubtful; see the notes after them.", "values": {"sites": {"Sb1": {"Vzz_1e21_V_per_m2": -23.7, "asymmetry": 0.16, "isotope": "121Sb", "quadrupole_coupling_size_MHz": 311, "highest_NQR_line_MHz": 92.9}, "Sb2": {"Vzz_1e21_V_per_m2": -20.6, "asymmetry": 0.09, "isotope": "121Sb", "quadrupole_coupling_size_MHz": 271, "highest_NQR_line_MHz": 81.1}, "Po": {"Vzz_1e21_V_per_m2": 26.4, "asymmetry": 0.38}, "Br1": {"Vzz_1e21_V_per_m2": 4.95, "asymmetry": 0.24, "Vzz_axis": "at 49° to its shortest bond (to Sb)", "isotope": "79Br", "quadrupole_coupling_size_MHz": 36.9, "highest_NQR_line_MHz": 18.6}, "Br2": {"Vzz_1e21_V_per_m2": -28.1, "asymmetry": 0.26, "Vzz_axis": "at 90° to its shortest bond (to Sb)", "isotope": "79Br", "quadrupole_coupling_size_MHz": 210, "highest_NQR_line_MHz": 106}, "Br3": {"Vzz_1e21_V_per_m2": -26.7, "asymmetry": 0.06, "Vzz_axis": "along c", "isotope": "79Br", "quadrupole_coupling_size_MHz": 199, "highest_NQR_line_MHz": 99.7}, "Br4": {"Vzz_1e21_V_per_m2": 29.2, "asymmetry": 0.89, "Vzz_axis": "towards a neighbouring Sb", "isotope": "79Br", "quadrupole_coupling_size_MHz": 218, "highest_NQR_line_MHz": 122}, "Br5": {"Vzz_1e21_V_per_m2": 28.2, "asymmetry": 0.96, "Vzz_axis": "towards a neighbouring Sb", "isotope": "79Br", "quadrupole_coupling_size_MHz": 211, "highest_NQR_line_MHz": 120}}}, "structure": {"cell": {"a": 12.916, "b": 8.191, "c": 9.655, "beta": 132.51}, "sites": [["Sb", "2a", 0, 0, 0], ["Sb", "4b", 0.2344, 0.2523, 0.5066], ["Po", "2a", 0.9649, 0, 0.6618], ["Br", "2a", -0.0022, 0, 0.3235], ["Br", "2a", 0.4364, 0, 0.6628], ["Br", "2a", 0.5298, 0, 0.3392], ["Br", "4b", 0.1919, 0.2388, 0.1555], ["Br", "4b", 0.2687, 0.2495, 0.8136]], "relaxed_in": "r²SCAN+rVV10", "starting_structure": "a guess, made by putting other elements into another crystal's structure, with its cell estimated from like compounds, by learned potentials and a fit to DFT's volumes"}, "ground_state": {"method": "r²SCAN+rVV10", "program": "dft", "energy_above_hull_meV_per_atom": 36, "magnetic_order": "none"}, "notes_on_the_results": {"notes": ["By Löwdin's projections, Br2's p orbital along the axis of Vzz holds 1.95 electrons, and the two across it 1.68 each on average; Br4's p orbital along the axis of Vzz holds 1.58 electrons, and the two across it 1.87 each on average; Br5's p orbital along the axis of Vzz holds 1.59 electrons, and the two across it 1.86 each on average. These counts move charge from anions to cations, so they compare only between sites with like neighbours, and to about 0.03 electron. In our tests such counts followed large changes of a gradient, but not always those of about 10%.", "Where the asymmetry is near 1, Vzz's sign and axis say little."]}, "run_times": {"this_property": ["r²SCAN+rVV10 single point with electric field gradients (11 atoms, 108 k-points): 19 s on 16 vCPUs (Intel Xeon).", "r²SCAN+rVV10 single point (11 atoms, 108 k-points): 40 s on 16 vCPUs (Intel Xeon).", "Together these used 16 vCPU-minutes."]}}